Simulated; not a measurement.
{"formula": "Cs2HgSn3Br8", "space_group": "R3m", "property": "orbital make-up of the electronic states", "method": {"name": "r²SCAN+rVV10, with Löwdin's projections of the states", "program": "our DFT code", "known_error": "In our tests on 61 crystals, our DFT code and VASP agreed within 0.05 eV on a centre and 1 point on a share nine times in ten, but another choice of orbitals often changes a share by 10 to 60% of itself, and typically moves a centre by 0.1 eV, or by 0.3 for an early metal's d and 0.7 for a metal's p."}, "notes": ["Our DFT code projects the states on free atoms' orbitals, made orthogonal by Löwdin's method, and our own script averages over energy, so counts and shares are approximate.", "A shell's centre is the mean energy of the middle 80% of its filled states, over all its element's atoms, and its marks are the means around their 10% and 90% points. Its count includes its share of the bonds, so a formally empty shell has one too.", "Energies are from the valence-band top, and states are counted down to −17 eV. A shell may have gaps between its marks, so its centre is a mean and needn't be a level. Weight in a distant band can pull a mark far out, and the centre too.", "The shares of the highest filled and the lowest empty state are means over any states that are degenerate with them. Those within 0.3 eV can differ, since a flatter band nearby can outweigh that state.", "The rest of the states lies in shells that aren't named, such as most elements' outer s, or in no orbital, as between the atoms. Most metals' empty p shells aren't projected on, so their neighbours' counts and shares take in part of that weight.", "The empty d shell of Cs isn't projected on, so the other atoms' shares take in part of that weight.", "These states are calculated without spin–orbit coupling, which would split Br 4p, Cs 5p, Hg 5d and Sn 5p.", "The remaining notes are on the crystal's structure and ground state.", "The gap of a halide in r²SCAN+rVV10 is typically 25 to 35% too narrow, by our tests."], "structure": {"cell": {"a": 8.62, "c": 27.278}, "sites": [["Cs", "3a", 0, 0, 0], ["Cs", "3a", 0, 0, 0.3574], ["Hg", "3a", 0, 0, 0.6462], ["Sn", "9b", 0.1638, 0.8362, 0.8352], ["Br", "3a", 0, 0, 0.2308], ["Br", "3a", 0, 0, 0.773], ["Br", "9b", 0.1561, 0.8439, 0.1037], ["Br", "9b", 0.1743, 0.8257, 0.5634]], "relaxed_in": "r²SCAN+rVV10", "starting_structure": "a calculated one from the Alexandria database"}, "values": {"filled_shells": {"Cs 5p": {"electrons_per_atom": 6.0, "centre_eV": -7.98, "lower_mark_eV": -8.1, "upper_mark_eV": -7.8}, "Hg 5d": {"electrons_per_atom": 10.0, "centre_eV": -4.51, "lower_mark_eV": -4.6, "upper_mark_eV": -4.5}, "Sn 5s": {"electrons_per_atom": 2.0, "centre_eV": -4.91, "lower_mark_eV": -7.0, "upper_mark_eV": -0.2}, "Sn 5p": {"electrons_per_atom": 1.4, "centre_eV": null, "lower_mark_eV": null, "upper_mark_eV": -2.5}, "Br 4p": {"electrons_per_atom": 5.5, "centre_eV": -2.21, "lower_mark_eV": -3.9, "upper_mark_eV": -0.9}}, "shares_within_0.3_eV_of_the_valence_band_top_percent": {"Br 4p": 60, "Sn 5s": 23, "Sn 5p": 1, "the rest": 16}, "shares_within_0.3_eV_of_the_conduction_band_bottom_percent": {"Sn 5p": 75, "Br 4p": 9, "the rest": 16}, "shares_of_the_highest_filled_state_percent": {"Br 4p": 49, "Sn 5s": 18, "Sn 5p": 3, "the rest": 30}, "shares_of_the_lowest_empty_state_percent": {"Sn 5p": 79, "Br 4p": 6, "the rest": 15}}, "ground_state": {"method": "r²SCAN+rVV10", "program": "our DFT code", "energy_above_hull_meV_per_atom": 137, "magnetic_order": "none"}, "notes_on_the_results": {"notes": ["Part of Sn 5p lies far down, among the s bands, which pull its lower mark down to −14.3 eV, and can pull its centre too, which comes out at −4.22 eV, so neither is given as a value.", "The highest energy at which Cs 5p holds most of the states is −7.77 eV, and the next band begins 1.20 eV above that."]}, "run_times": {"this_property": ["Our DFT code, r²SCAN+rVV10 single point with density of states (14 atoms, 4×4×4 k-mesh, 8×8×8 k-mesh for the density of states): 96 s on 16 vCPUs (Intel Xeon)."]}}